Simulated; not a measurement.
{"formula": "HfZrFeRh", "space_group": "F-43m", "property": "optical response and colour of a metal", "method": {"name": "r²SCAN", "program": "dft", "known_error": "In our tests on 21 metals, its reflectance near 633 nm missed the measured one by 4 percentage points in the median, but by 19 to 28 in copper, TiN and AuAl₂, and in an earlier test by 38 in VN."}, "notes": ["The spectrum is that of independent particles, without local fields or spin–orbit coupling. The free electrons' damping isn't calculated, but taken as 0.1 eV. The transitions between bands are smeared by 0.1 eV, and their lifetimes, which would smooth peaks and dips, are left out.", "A reflectance is a flat surface's at normal incidence, and the colour is that of its mirror reflection in daylight. They and ε are means over polarisations. The film is free-standing and has that mean ε, and the sunlight is AM1.5G. The sphere is far smaller than the wavelength, and a value for a range is a mean over photon energy.", "These are the figures of the magnetic order that is given, and can change much with that order. The plasma energy and colour can be far off if the moments are false.", "The lowest plasmon is taken as the first energy at which ε₁ rises through zero with an ε₂ under 2, or under 5 if that zero is sharp. The strongest peak of energy loss can lie far higher. Over 8 eV ε₁ often grazes zero, so the plasmon can be many eV wide, and another zero could have counted. Its energy hasn't been tested against measurement.", "The remaining notes are on the crystal's structure and ground state.", "r²SCAN puts the magnetic metals Cr, Fe and Co too low in energy beside many of their compounds, so one that has been made can seem unstable, most of all where that element is among its competing phases.", "r²SCAN can give a metal moments that are too large, or that the real one lacks, and can choose the wrong order."], "caution": "The crystal's structure or ground state is in some doubt; see the notes after the results.", "values": {"unscreened_plasma_energy_of_free_electrons_eV": 4.66, "lowest_plasmon_eV": 12.83, "interband_onset_eV": null, "reflectance_percent": {"450 nm": 50, "550 nm": 52, "633 nm": 49, "650 nm": 49}, "permittivity_at_633_nm": {"ε1": 4.0, "ε2": 19}, "interband_ε2": {"0.5 eV": 50, "0.75 eV": 33, "1 eV": 31, "1.25 eV": 29, "1.5 eV": 21, "2 eV": 19, "3 eV": 14, "5 eV": 14}, "colour_CIELAB": {"L*": 77, "a*": -3, "b*": 2, "C*": 4}, "sunlight_absorbed_by_an_opaque_piece_percent": 43, "daylight_through_a_10_nm_film_percent": 23, "absorption_of_a_small_sphere_in_water_um2_per_um3": {"400 to 700 nm": 14, "700 to 1350 nm": 5.9}, "mean_interband_ε2_from_800_to_2500_nm": 31}, "structure": {"cell": {"a": 6.464}, "sites": [["Hf", "4a", 0, 0, 0], ["Zr", "4b", 0.5, 0.5, 0.5], ["Fe", "4c", 0.25, 0.25, 0.25], ["Rh", "4d", 0.75, 0.75, 0.75]], "relaxed_in": "r²SCAN", "starting_structure": "a calculated one from the Alexandria database"}, "ground_state": {"method": "r²SCAN", "program": "dft", "energy_above_hull_meV_per_atom": 79, "magnetic_order": "ferromagnetic", "kind_of_order_is_decided_in_this_method": false}, "notes_on_the_results": {"notes": ["The mean ε₁ first rises through zero at 1.71 eV, but with an ε₂ of 18 that is too damped to count as a plasmon. The lowest zero that is sharp, or has little loss, is the plasmon at 12.83 eV.", "Up to 8 eV, the mean ε₂ of the transitions between bands has a local peak of 14 at 5.0 eV. It is already over 1 at 0.3 eV, the lowest energy that is looked at, so no onset is given. A clear window, in which it stays under 1 just above the plasmon, is looked for only where the plasmon lies under 5 eV.", "The absorption of a small sphere of it in water has no strong, clear peak between 0.5 and 5 eV, but rises to 37 μm² per μm³ by 5 eV. The sphere's plasmon needs ε₁ near −3.5 and a small ε₂.", "The remaining notes are on the crystal's structure and ground state.", "The magnetic order is undecided, since the lowest states are too close to rank with confidence."]}, "run_times": {"this_property": ["r²SCAN single point with independent-particle optics (4 atoms, 3,456 k-points, 78 bands, k·p interpolation between the k-points, spin-polarised): 1.9 min on 4 vCPUs (AMD EPYC)."]}}